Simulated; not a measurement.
{"formula": "CaYPd4Al2", "space_group": "P-6m2", "property": "relaxed structure and formation energy", "method": {"name": "r²SCAN", "program": "dft", "known_error": "On alloys and other crystals with few anions or none in our tests, it missed measured formation enthalpies by 0.05 eV per atom and volumes by 1.5% on average. Its competing phases and elements may have used any of our builds. Put on one zero, their energies agreed within 0.13 meV per atom in nine of ten, but about one magnetic run in fifty ended in another state."}, "notes": ["A learned potential took the relaxation's first steps, and DFT finished it. No distortion of lower symmetry was looked for, except any that an order of spins or orbitals brings, so the crystal may be unstable against one.", "The hull is built from a list of measured and predicted phases of these elements, in the same method. Most of those were relaxed by a learned potential and then loosely by DFT, which in a few left the potential's cell as it was.", "In our tests the cohesive energies of 22 transition metals missed by 0.4 eV per atom on average, and a compound carries its elements' errors in proportion.", "The states at the Fermi level are averaged over about 0.1 eV.", "A label such as Pd1 counts that element's sites, in the structure's order.", "Our list of phases has no other structure of this formula, so none was compared."], "values": {"formation_energy_eV_per_atom": -0.878, "energy_above_hull_meV_per_atom": 31, "cohesive_energy_eV_per_atom": 4.6, "band_gap_eV": 0.0, "states_at_fermi_level_per_eV_per_atom": 0.49, "unenhanced_sommerfeld_coefficient_mJ_per_K2_per_mol_of_atoms": 1.16, "density_g_per_cm3": 6.62, "volume_Å3_per_atom": 19.08, "magnetic_order": "none", "dimensions_of_bonding": 3, "is_polar": false, "nearest_neighbours_Å": {"Pd–Al": 2.58, "Y–Pd": 2.95, "Ca–Pd": 3.05}, "neighbours": {"Ca": "8 Pd (6 at 3.05 and 2 at 3.10 Å) and 6 Al at 3.46 Å", "Y": "8 Pd (2 at 2.95 and 6 at 2.97 Å) and 6 Al at 3.41 Å", "Pd1": "3 Al at 2.60 Å, 4 Pd (3 at 2.84 and 1 at 3.20 Å), 3 Y at 2.97 Å and 1 Ca at 3.10 Å", "Pd2": "3 Al at 2.58 Å, 3 Pd at 2.84 Å, 1 Y at 2.95 Å and 3 Ca at 3.05 Å", "Al": "6 Pd (3 at 2.58 and 3 at 2.60 Å), 3 Y at 3.41 Å and 3 Ca at 3.46 Å [distorted icosahedron]"}, "lowest_mixture_of_other_formulas": [{"formula": "Ca2Pd3Al", "space_group": "R-3m", "share_of_atoms": 0.375, "formation_energy_eV_per_atom": -0.818, "structure_is_from": "Alexandria"}, {"formula": "YPd3Al2", "space_group": "P6_3/mmc", "share_of_atoms": 0.375, "formation_energy_eV_per_atom": -0.964, "structure_is_from": "OQMD"}, {"formula": "YPd2Al", "space_group": "P6_3/mmc", "share_of_atoms": 0.25, "formation_energy_eV_per_atom": -0.962, "structure_is_from": "the Materials Project"}], "energy_above_that_mixture_meV_per_atom": 31}, "structure": {"cell": {"a": 4.332, "c": 9.39}, "sites": [["Ca", "1a", 0, 0, 0], ["Y", "1d", "1/3", "2/3", 0.5], ["Pd", "2g", 0, 0, 0.3296], ["Pd", "2h", "1/3", "2/3", 0.1854], ["Al", "2i", "2/3", "1/3", 0.254]], "relaxed_in": "r²SCAN", "before_relaxation": {"source": "a calculated one from the Open Quantum Materials Database", "space_group": "P-6m2", "cell": {"a": 4.356, "c": 9.336}, "sites": [["Ca", "1a", 0, 0, 0], ["Y", "1d", "1/3", "2/3", 0.5], ["Pd", "2g", 0, 0, 0.3303], ["Pd", "2h", "1/3", "2/3", 0.1803], ["Al", "2i", "2/3", "1/3", 0.2525]]}}, "notes_on_the_results": {"notes": ["The formation energy is relative to fcc Ca, hcp Y (ferromagnetic in r²SCAN, unlike the real metal; the moments lower that metal by about 40 meV per Y atom), fcc Pd (ferromagnetic in r²SCAN, unlike the real metal; the moments lower that metal by about 10 meV per Pd atom) and fcc Al.", "No lower state came from starting with parallel spins."]}, "run_times": {"relaxation_and_ground_state": ["The learned potential PET-MAD, first guess at the structure, which DFT may not use (8 atoms): 19 s on 4 vCPUs (Intel Xeon).", "r²SCAN single point, 5 runs (8 atoms): from 8 s (256 k-points, light settings) to 16 s (864 k-points) on 4 vCPUs (AMD EPYC), summing to 58 s.", "r²SCAN relaxation (8 atoms, 324 k-points, 5 steps): 20 s on 4 vCPUs (AMD EPYC).", "r²SCAN single point with band energies (8 atoms, 405 k-points, bands at 128 k-points): 24 s on 4 vCPUs (AMD EPYC).", "Together these used 8.1 vCPU-minutes."]}}